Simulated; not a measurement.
{"formula": "InNbF6", "space_group": "Fm-3m", "property": "effective masses", "method": {"name": "r²SCAN without spin–orbit coupling or phonons, as the bare bands' conductivity masses, averaged over each edge's carriers at 300 K", "program": "The DFT code and BoltzTraP2 26.3.1"}, "notes": ["The distance to the next band is the least at one k-point, among the states within 0.1 eV of the edge.", "A density-of-states mass gives the effective density of states at 300 K, and can lie under the conductivity mass where a band isn't parabolic.", "Spin–orbit coupling on its heavy atoms can change the masses markedly.", "Values are capped at 50 mₑ. A heavier mass is only rough, and the interpolation's noise can make it far too light.", "The remaining notes are on the crystal's structure and ground state.", "The gap of a halide in r²SCAN is typically 25 to 35% too narrow, by our tests."], "caution": "Some of these results are doubtful; see the notes after them.", "structure": {"cell": {"a": 9.357}, "sites": [["In", "4a", 0, 0, 0], ["Nb", "4b", 0.5, 0.5, 0.5], ["F", "24e", 0.2963, 0, 0]], "relaxed_in": "r²SCAN", "starting_structure": "a calculated one from the Alexandria database"}, "values": {"electron_mass_mₑ": "over 50", "electron_density_of_states_mass_mₑ": 37, "effective_density_of_conduction_states_at_300_K_per_cm3": 5.7e+21, "conduction_bottom_at": "L", "distance_to_the_next_conduction_band_eV": 0.0, "hole_mass_mₑ": 1.5, "hole_density_of_states_mass_mₑ": 3.4, "effective_density_of_valence_states_at_300_K_per_cm3": 1.6e+20, "valence_top_at": "L", "distance_to_the_next_valence_band_eV": "over 3"}, "ground_state": {"method": "r²SCAN", "program": "dft", "energy_above_hull_meV_per_atom": 32, "magnetic_order": "none"}, "notes_on_the_results": {"notes": ["Electrons, whose edge lies at L: 51 mₑ in all directions. Their density-of-states mass, with all bands and valleys, is 37.2 mₑ. At the edge's own wavevector, the next band lies 0.06 eV higher. Among the states within 0.1 eV of the edge, that vertical distance falls to zero.", "Holes, whose edge lies at L: 1.47 mₑ in all directions. Their density-of-states mass, with all bands and valleys, is 3.39 mₑ. At the edge's own wavevector, the next band lies 3.13 eV lower. Among the states within 0.1 eV of the edge, that vertical distance falls to about 3.02 eV.", "The remaining notes are on the crystal's structure and ground state.", "The crystal lies 32 meV per atom above another structure of this formula, one from our own calculations in space group P2/c."], "on_the_method": {"known_error": "We have no test on bands as narrow as its electrons', whose masses depend strongly on the functional, and whose real carriers often hop as small polarons, while in our tests the holes' masses of nine semiconductors were 13% off HSE06's."}}, "run_times": {"this_property": ["r²SCAN single point with band energies, 3 runs (8 atoms, 4×4×4 k-mesh): from 7 s (bands at 20 k-points) to 10 s (bands at 90 k-points) on 4 vCPUs (AMD EPYC), summing to 24 s.", "r²SCAN single point with band energies, 2 runs (8 atoms, 4×4×4 k-mesh, bands at 320 k-points): 12 s each on 16 vCPUs (AMD EPYC).", "BoltzTraP2, band interpolation and Boltzmann transport (8 atoms, 4 bands, 119 irreducible k-points): 9 s on 4 vCPUs (AMD EPYC).", "Together these used 8.6 vCPU-minutes."]}}